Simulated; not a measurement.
{"formula": "Sc2Pd", "space_group": "Pnma", "property": "orbital make-up of the electronic states", "method": {"name": "r²SCAN, with Löwdin's projections of the states", "program": "our DFT code", "known_error": "In our tests on 61 crystals, our DFT code and VASP agreed within 0.05 eV on a centre and 1 point on a share nine times in ten, but another choice of orbitals often changes a share by 10 to 60% of itself, and typically moves a centre by 0.1 eV, or by 0.3 for an early metal's d and 0.7 for a metal's p."}, "notes": ["Our DFT code projects the states on free atoms' orbitals, made orthogonal by Löwdin's method, and our own script averages over energy, so counts and shares are approximate.", "A shell's centre is the mean energy of the middle 80% of its filled states, over all its element's atoms, and its marks are the means around their 10% and 90% points. Its count includes its share of the bonds, so a formally empty shell has one too.", "Energies are from the Fermi level, and states are counted down to −12 eV, or −17 for Sc 3d. A shell may have gaps between its marks, so its centre is a mean and needn't be a level. Weight in a distant band can pull a mark far out, and the centre too.", "Densities of states are of both spins, and are converged to about 5%, except beside narrow peaks and in dips. Those at the Fermi level are averaged over about 0.1 eV, so beside a steep edge they take in its tail.", "The rest of the states lies in shells that aren't named, such as most elements' outer s, or in no orbital, as between the atoms. Most metals' empty p shells aren't projected on, so their neighbours' counts and shares take in part of that weight.", "The d shell of Sc is wide enough to take in part of the neighbours' states, so its weight in the filled states and at the Fermi level can be too high."], "values": {"filled_shells": {"Sc 3d": {"electrons_per_atom": 1.8, "centre_eV": -1.51, "lower_mark_eV": -3.9, "upper_mark_eV": -0.1}, "Pd 4d": {"electrons_per_atom": 9.2, "centre_eV": -3.71, "lower_mark_eV": -4.1, "upper_mark_eV": -3.2}}, "states_at_the_fermi_level_per_eV_per_atom": 1.07, "mean_states_per_eV_per_atom_in_ranges_from_the_fermi_level": {"−1.5 to 0 eV": 0.69, "−0.3 to 0 eV": 1.15, "0 to 0.3 eV": 1.01, "0 to 1.5 eV": 1.13}, "shares_at_the_fermi_level_percent": {"Sc 3d": 73, "Pd 4d": 4, "the rest": 23}, "states_at_the_fermi_level_per_eV_per_atom_of_its_element": {"Sc 3d": 1.18, "Pd 4d": 0.13}}, "structure": {"cell": {"a": 6.518, "b": 4.586, "c": 8.214}, "sites": [["Sc", "4c", 0.0163, 0.25, 0.1785], ["Sc", "4c", 0.1492, 0.25, 0.5791], ["Pd", "4c", 0.2383, 0.25, 0.9048]], "relaxed_in": "r²SCAN", "starting_structure": "a calculated one from the Open Quantum Materials Database"}, "ground_state": {"method": "r²SCAN", "program": "our DFT code", "energy_above_hull_meV_per_atom": 16, "magnetic_order": "none"}, "notes_on_the_results": {"notes": ["Within 1.5 eV of the Fermi level the density of states, per eV and atom and averaged over about 0.1 eV, is highest (2.29) at +1.20 eV. Within 1.5 eV of the Fermi level it is lowest (0.31) at −1.25 eV.", "The remaining notes are on the crystal's structure and ground state.", "The crystal lies 16 meV per atom above another structure of this formula, one from the Materials Project in space group Fd-3m."]}, "run_times": {"this_property": ["Our DFT code, r²SCAN single point with density of states (12 atoms, 240 k-points, 1,120-point k-mesh for the density of states): 30 s on 16 vCPUs (AMD EPYC)."]}}